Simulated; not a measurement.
{"formula": "VMnFeCo", "space_group": "F-43m", "property": "relaxed structure and formation energy", "method": {"name": "r²SCAN", "program": "dft", "known_error": "On magnetic metals in our tests, it missed measured formation enthalpies by 0.08 eV per atom and volumes by 2% on average. Its competing phases and elements may have used any of our builds. Put on one zero, their energies agreed within 0.13 meV per atom in nine of ten, but about one magnetic run in fifty ended in another state."}, "notes": ["A learned potential took the relaxation's first steps, and DFT finished it. No distortion of lower symmetry was looked for, except any that an order of spins or orbitals brings, so the crystal may be unstable against one.", "The hull is built from a list of measured and predicted phases of these elements, in the same method. Most of those were relaxed by a learned potential and then loosely by DFT, which in a few left the potential's cell as it was.", "In our tests the cohesive energies of 22 transition metals missed by 0.4 eV per atom on average, and a compound carries its elements' errors in proportion.", "The states at the Fermi level are averaged over about 0.1 eV.", "Our list of phases has no other structure of this formula, so none was compared.", "r²SCAN puts the magnetic metals Cr, Fe and Co too low in energy beside many of their compounds, so one that has been made can seem unstable, most of all where that element is among its competing phases. In our tests, the formation energies of CoSb, Co₂P, Zr₂Co, HfCo₂, FeGe, FeSi and Cr₃Si lay about 0.1 to 0.2 eV per atom above measured ones, but those of Pt's alloys with Cr or Fe (CrPt₃, FePt, FePt₃ and Fe₃Pt) lay about as far below.", "r²SCAN can give a metal moments that are too large, or that the real one lacks, and can choose the wrong order."], "structure": {"cell": {"a": 5.822}, "sites": [["V", "4a", 0, 0, 0], ["Mn", "4c", 0.25, 0.25, 0.25], ["Fe", "4d", 0.75, 0.75, 0.75], ["Co", "4b", 0.5, 0.5, 0.5]], "relaxed_in": "r²SCAN", "before_relaxation": {"source": "a calculated one from the Alexandria database", "space_group": "F-43m", "cell": {"a": 5.741}, "sites": [["V", "4a", 0, 0, 0], ["Mn", "4c", 0.25, 0.25, 0.25], ["Fe", "4d", 0.75, 0.75, 0.75], ["Co", "4b", 0.5, 0.5, 0.5]]}}, "values": {"formation_energy_eV_per_atom": -0.203, "energy_above_hull_meV_per_atom": 19, "cohesive_energy_eV_per_atom": 4.53, "band_gap_eV": 0.0, "states_at_fermi_level_per_eV_per_atom": 0.3, "unenhanced_sommerfeld_coefficient_mJ_per_K2_per_mol_of_atoms": 0.72, "density_g_per_cm3": 7.43, "volume_Å3_per_atom": 12.34, "magnetic_order": "ferrimagnetic", "kind_of_order_is_decided_in_this_method": true, "net_moment_μB_per_formula_unit": 4.96, "dimensions_of_bonding": 3, "is_polar": false, "nearest_neighbours_Å": {"Fe–Co": 2.52, "Mn–Co": 2.52, "V–Mn": 2.52}, "neighbours": {"V": "4 Mn at 2.52 Å, 4 Fe at 2.52 Å and 6 Co at 2.91 Å", "Mn": "4 Co at 2.52 Å, 4 V at 2.52 Å and 6 Fe at 2.91 Å", "Fe": "4 Co at 2.52 Å, 4 V at 2.52 Å and 6 Mn at 2.91 Å", "Co": "4 Mn at 2.52 Å, 4 Fe at 2.52 Å and 6 V at 2.91 Å"}, "lowest_mixture_of_other_formulas": [{"formula": "FeCo", "space_group": "Pm-3m", "share_of_atoms": 0.5, "formation_energy_eV_per_atom": -0.219, "structure_is_from": "the Materials Project"}, {"formula": "VMn", "space_group": "Pm-3m", "share_of_atoms": 0.5, "formation_energy_eV_per_atom": -0.224, "structure_is_from": "the Materials Project"}], "energy_above_that_mixture_meV_per_atom": 19}, "notes_on_the_results": {"notes": ["The formation energy is relative to bcc V, antiferromagnetic δ-Mn (lower in r²SCAN than its usual form), ferromagnetic bcc Fe and ferromagnetic fcc Co (lower in r²SCAN than its usual form)."]}, "run_times": {"relaxation_and_ground_state": ["The learned potential PET-OMat, first guess at the structure, which DFT may not use (4 atoms): 7 s on 4 vCPUs (Intel Xeon).", "r²SCAN single point (4 atoms, 6×6×6 k-mesh, spin-polarised): 17 s on 4 vCPUs (Intel Xeon).", "r²SCAN relaxation (4 atoms, 9×9×9 k-mesh, spin-polarised, 4 steps): 21 s on 4 vCPUs (Intel Xeon).", "r²SCAN relaxation, 2 runs (spin-polarised): 7 s (4 atoms, 16×16×16 k-mesh, 4 steps) and 18 s (8 atoms, 500 k-points, 10 steps) on 16 vCPUs (AMD EPYC).", "r²SCAN single point, 22 runs (spin-polarised): from 8 s (4 atoms, 9×9×9 k-mesh, light settings) to 55 s (8 atoms, 864 k-points) on 4 vCPUs, summing to 9.8 min.", "r²SCAN single point with band energies, 2 runs (4 atoms, 16×16×16 k-mesh, spin-polarised): 31 s (bands at 18 k-points) and 38 s (bands at 145 k-points) on 4 vCPUs (Intel Xeon).", "Together these used 53 vCPU-minutes."]}}